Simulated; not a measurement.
{"formula": "Pb2ZrTiO6", "space_group": "R3m", "property": "a dopant's or impurity's charge states, levels and formation energy", "of": {"defect": "Si on Ti's site"}, "series": ["Guests on Ti's site in Pb2ZrTiO6 (R3m)", "Si on Ti's site in different crystals"], "results": {"r²SCAN": {"method": {"name": "r²SCAN supercell at one k-point, searched from several starting structures in PBEsol, corrected for its size, and set against HSE06's band edges", "program": "VASP 6.6.1 for the supercells and the alignment of the band edges, and our DFT code for the host's permittivities, gap in HSE06 and competing phases, with our own scripts for the search, the relaxations and the size correction", "known_error": "As it's run here, against 16 measured levels of s and p elements on a site (12 in Si or Ge), this method was 0.09 eV off on average, or 7% of the gap (34% at worst), where guessing mid-gap is 31% off. That passed our mark. It gave no value for 2 more. The tests of the method as it's run here weren't blind: the calculation, and our rules for which values count, were refined after results on those cases had been seen, though nothing was fitted to them. Formation energies were checked only for 8 interstitial 3d metals in Si, and were 0.43 eV (16%) from measured ones on average, and mostly too low.", "formation_energies": "They are VASP's, and aren't shifted to our DFT code's, since no repeat in that code gave one. Only one of the host's elements is set by our DFT code's formation energy of the host. VASP's PAW files here are lighter, and on 247 binary compounds such files' formation energies differed from our DFT code's by 2% on average, but by up to 0.6 eV an ion in oxides."}, "values": {"stable_charges": null, "transition_levels": null, "formation_energy_with_fermi_level_at_valence_band_top_eV": null, "formation_energy_with_fermi_level_in_mid_gap_eV": null}}, "HSE06": {"method": {"name": "HSE06 supercell at one k-point, with the atoms relaxed from where r²SCAN left them after a search in PBEsol, and also from where the other hybrid did, and corrected for its size", "program": "Our DFT code, after the semilocal runs in VASP 6.6.1, with our own scripts for the search, the relaxations and the size correction", "known_error": "As it's run here, against 18 measured levels of s and p elements on a site (13 in Si or Ge), this method was 0.08 eV off on average, or 9% of the gap (36% at worst), and mostly too high, where guessing mid-gap is 32% off. That passed our mark. The tests of the method as it's run here weren't blind: the calculation, and our rules for which values count, were refined after results on those cases had been seen, though nothing was fitted to them."}, "values": {"stable_charges": null, "transition_levels": null}}, "DD-RSH-CAM": {"method": {"name": "DD-RSH-CAM supercell at one k-point, with the atoms relaxed from where r²SCAN left them after a search in PBEsol, and also from where the other hybrid did, and corrected for its size", "program": "Our DFT code, after the semilocal runs in VASP 6.6.1, with our own scripts for the search, the relaxations and the size correction", "known_error": "As it's run here, against 16 measured levels of s and p elements on a site (13 in Si or Ge), this method was 0.10 eV off on average, or 10% of the gap (42% at worst), and mostly too high, where guessing mid-gap is 31% off. That passed our mark. It gave no value for 2 more. The tests of the method as it's run here weren't blind: the calculation, and our rules for which values count, were refined after results on those cases had been seen, though nothing was fitted to them."}, "values": {"stable_charges": null, "transition_levels": null}}}, "explaining_quantities": {"about": "These are for the first supercell, and the charges that came out stable, except those whose energy is only an estimate. Each functional relaxes from the last one's structure, and stops once it's predicted to gain under 8 meV more (16 in r²SCAN, after its first step), so distances may be a few hundredths of an Å off its own minimum, or still the last one's. One k-point can split bonds that should be equal, by as much as 6% for a soft centre in a narrow gap, and so a splitting of that size doesn't show a real distortion. A guest's move off its site may be false too. Orbitals are Kohn–Sham ones at the supercell's one k-point, which misses the band edges, and count from that functional's own valence-band top with no correction for the cell's charge, so they aren't transition levels. The nearest atoms needn't all be bonded.", "host_band_edges_on_r²SCAN's_structure_with_the_mean_potentials_aligned": {"r²SCAN": {"valence_band_top_eV": 0.0, "conduction_band_bottom_eV": 2.99}, "HSE06": {"valence_band_top_eV": -0.43, "conduction_band_bottom_eV": 3.45}}, "r²SCAN": {"moments_and_shares": "within VASP's atomic spheres", "nearest_atoms_of_the_replaced_atom_Å": {"O": [1.9, 1.9, 1.9, 2.07, 2.07, 2.07]}, "by_charge": {"+3": {"is_settled": false, "nearest_atoms_Å": {"O": [1.68, 1.68, 1.8, 1.8, 1.85, 1.85]}, "guest_off_its_site_Å": 0.47, "largest_move_of_a_host_atom_Å": 0.84, "the_cell's_moment_μB": 1, "moment_on_the_guest_μB": -0.01, "highest_filled_orbital": {"eV": -0.21, "percent_on_the_guest": 0}, "lowest_empty_orbital": {"eV": -0.01, "percent_on_the_guest": 0}}, "+1": {"is_settled": false, "nearest_atoms_Å": {"O": [1.77, 1.79, 1.8, 1.82, 1.83, 1.96]}, "guest_off_its_site_Å": 0.2, "largest_move_of_a_host_atom_Å": 0.33, "percent_of_the_trapped_carrier_on_the_guest": 0}, "0": {"is_settled": false, "nearest_atoms_Å": {"O": [1.8, 1.81, 1.81, 1.9, 1.9, 1.9]}, "guest_off_its_site_Å": 0.08, "the_cell's_moment_μB": 0, "highest_filled_orbital": {"eV": -0.23, "percent_on_the_guest": 0}, "lowest_empty_orbital": {"eV": 3.07, "percent_on_the_guest": 0}}}}, "HSE06": {"moments_and_shares": "Hirshfeld's and Voronoi's, in our DFT code", "nearest_atoms_of_the_replaced_atom_Å": {"O": [1.88, 1.88, 1.89, 2.09, 2.09, 2.09]}, "by_charge": {"+4": {"is_settled": false, "nearest_atoms_Å": {"O": [1.64, 1.65, 1.78, 1.79, 1.84, 2.45]}, "guest_off_its_site_Å": 0.65, "largest_move_of_a_host_atom_Å": 1.71, "the_cell's_moment_μB": 0, "highest_filled_orbital": {"eV": -0.17, "percent_on_the_guest": 0}, "lowest_empty_orbital": {"eV": 0.83, "percent_on_the_guest": 0}}, "+3": {"is_settled": false, "nearest_atoms_Å": {"O": [1.64, 1.65, 1.77, 1.8, 1.85, 2.45]}, "guest_off_its_site_Å": 0.66, "largest_move_of_a_host_atom_Å": 1.72, "the_cell's_moment_μB": 1, "moment_on_the_guest_μB": 0.01, "highest_filled_orbital": {"eV": -0.17, "percent_on_the_guest": 0}, "lowest_empty_orbital": {"eV": 1.79, "percent_on_the_guest": 0}}, "0": {"is_settled": false, "nearest_atoms_Å": {"O": [1.79, 1.79, 1.8, 1.93, 1.93, 1.93]}, "guest_off_its_site_Å": 0.09, "largest_move_of_a_host_atom_Å": 0.15, "the_cell's_moment_μB": 0, "highest_filled_orbital": {"eV": -0.24, "percent_on_the_guest": 0}, "lowest_empty_orbital": {"eV": 4.07, "percent_on_the_guest": 0}}}}, "DD-RSH-CAM": {"moments_and_shares": "Hirshfeld's and Voronoi's, in our DFT code", "nearest_atoms_of_the_replaced_atom_Å": {"O": [1.88, 1.88, 1.88, 2.09, 2.09, 2.1]}, "by_charge": {"+4": {"is_settled": false, "nearest_atoms_Å": {"O": [1.62, 1.64, 1.77, 1.78, 1.82, 2.45]}, "guest_off_its_site_Å": 0.66, "largest_move_of_a_host_atom_Å": 1.78, "the_cell's_moment_μB": 0, "highest_filled_orbital": {"eV": -0.17, "percent_on_the_guest": 0}, "lowest_empty_orbital": {"eV": 1.46, "percent_on_the_guest": 0}}, "+3": {"is_settled": false, "nearest_atoms_Å": {"O": [1.63, 1.64, 1.76, 1.79, 1.83, 2.47]}, "guest_off_its_site_Å": 0.68, "largest_move_of_a_host_atom_Å": 1.77, "the_cell's_moment_μB": 1, "moment_on_the_guest_μB": 0.0, "highest_filled_orbital": {"eV": -0.16, "percent_on_the_guest": 0}, "lowest_empty_orbital": {"eV": 2.75, "percent_on_the_guest": 0}}, "0": {"is_settled": false, "nearest_atoms_Å": {"O": [1.78, 1.78, 1.79, 1.93, 1.94, 1.94]}, "guest_off_its_site_Å": 0.1, "largest_move_of_a_host_atom_Å": 0.16, "the_cell's_moment_μB": 0, "highest_filled_orbital": {"eV": -0.22, "percent_on_the_guest": 0}, "lowest_empty_orbital": {"eV": 4.74, "percent_on_the_guest": 0}}}}}, "structure": {"host": {"relaxed_in": "r²SCAN", "relaxed_by": "our DFT code", "cell": {"a": 5.734, "c": 14.243}, "sites": [["Pb", "3a", 0, 0, 0], ["Pb", "3a", 0, 0, 0.4975], ["Zr", "3a", 0, 0, 0.7297], ["Ti", "3a", 0, 0, 0.2297], ["O", "9b", 0.1667, 0.8333, 0.2936], ["O", "9b", 0.1768, 0.8232, 0.7988]], "starting_structure": "a calculated one from the Materials Project"}, "defect_in_r²SCAN": {"supercell_vectors_Å": [[5.734, -6.621, -4.748], [-2.867, 8.276, -4.748], [5.734, 6.621, 4.748]], "the_16_nearest_atoms_from_the_guest_by_charge_Å": {"+3, not settled": [["O", -1.35, 0.6, -0.8], ["O", 1.28, 0.56, -0.93], ["O", 0.07, 1.38, 1.15], ["O", -0.06, -1.55, -0.91], ["O", -0.63, -0.98, 1.44], ["O", 0.82, -0.95, 1.36], ["Pb", 0.1, -0.19, -3.16], ["Pb", 0.09, 3.15, -0.65], ["Zr", -2.87, 1.36, -1.93], ["Zr", 2.89, 1.39, -1.94], ["Pb", 3.17, -2.04, -0.65], ["Pb", 3.01, 1.48, 1.87], ["Zr", -0.03, -3.35, -1.88], ["Pb", -3.22, -2.04, -0.66], ["Pb", -3.1, 1.44, 1.86], ["Zr", -0.03, 2.92, 2.66]], "+1, not settled": [["O", 1.28, -0.72, 0.99], ["O", 0.07, 1.47, 1.01], ["O", -1.2, 0.73, -1.13], ["O", 0.09, -1.48, -1.06], ["O", -1.34, -0.75, 0.99], ["O", 1.34, 0.79, -1.18], ["Pb", 0.2, 0.06, -3.24], ["Pb", -2.74, -1.68, -0.81], ["Pb", 0.22, 3.21, -0.83], ["Pb", -2.68, 1.62, 1.57], ["Pb", 0.17, -3.37, 1.61], ["Pb", 3.28, -1.72, -0.9], ["Zr", -2.72, 1.6, -2.21], ["Pb", 3.13, 1.65, 1.59], ["Zr", 0.17, -3.24, -2.16], ["Pb", 0.26, -0.06, 3.95]], "0, not settled": [["O", -0.01, 1.54, 0.94], ["O", 1.33, -0.77, 0.95], ["O", -1.34, -0.78, 0.95], ["O", 1.28, 0.74, -1.19], ["O", -1.29, 0.73, -1.19], ["O", 0.0, -1.48, -1.19], ["Pb", 0.01, -0.01, -3.27], ["Pb", 0.0, 3.23, -0.83], ["Pb", 2.81, -1.61, -0.84], ["Pb", -2.81, -1.62, -0.85], ["Pb", 0.0, -3.23, 1.52], ["Pb", 2.81, 1.63, 1.53], ["Pb", -2.81, 1.64, 1.53], ["Pb", 0.03, 0.05, 3.86], ["Zr", -2.82, 1.65, -2.26], ["Zr", 2.83, 1.64, -2.27]]}}}, "notes": {"on all the methods": ["Charges from +4 to −2 were calculated, in a supercell of 60 atoms whose images lie 10.0 Å apart. There, at one mean-value k-point, away from Γ, VASP relaxed 34 defect structures with PBEsol, and then, with r²SCAN, the best at each charge that the defect held. A relaxation stops, often at its first step in the second functional, once it is predicted to gain under 4 meV more in the first or 8 meV in the second (16 after its first step), and that gain is counted. One that runs out of steps may have up to 50 meV left. The size correction (after Kumagai and Oba) uses a static permittivity of 30 to 177 by axis.", "An electron that might trap itself beside it wasn't sought.", "Only the nearest neighbours are listed, so longer bonds may be left out.", "Every value leaves out spin–orbit coupling, which in r²SCAN narrows the host's gap by 0.03 eV (1%).", "The host was relaxed with its symmetry kept. On a coarser k-mesh that both codes took, VASP's gap with the supercell's PAW files differs from our DFT code's in HSE06 by −0.056 eV (−1.4%), and in DD-RSH-CAM by +0.013 eV (+0.3%). The conduction-band bottom is set by our DFT code's gap, so depths below it from VASP's cells would change by as much against VASP's own.", "DD-RSH-CAM's share of exact exchange comes from the electronic permittivity in r²SCAN, and wasn't made self-consistent. Fitted to the screening in the random-phase approximation on r²SCAN's bands, its inverse range is 1.40 Å⁻¹.", "The search can miss a lower structure. In the quickest 59 settled defects of a random sample, twelve further random starting structures at each charge that they held lowered the least energy at some Fermi level by over 0.1 eV in 8, in r²SCAN's first supercell, and by up to 1.3 eV (26% of that gap). This record's search had no such random structures.", "To scale any error here, 0.1 eV is 2.6% of this crystal's gap in HSE06. The tests and other runs of ours that the methods' notes cite mostly used earlier builds of the programs."], "on r²SCAN": ["The band edges are HSE06's, by our DFT code, 3.9 eV apart, with the top placed by VASP. Aligned by the mean electrostatic potential, HSE06's valence-band top lies 0.43 eV below r²SCAN's, and its conduction-band bottom 0.46 eV above r²SCAN's, whose gap is 2.99 eV with the supercell's settings. Unless it is said below, a deep level stays put while those edges move, so its depth changes by that edge's shift.", "The defect's levels aren't settled, since at a charge of +4 a rearrangement reached the far half of the cell. Started from the same rearrangement, the perfect supercell gains nothing that matters in PBEsol, so the rearrangement is the defect's own, and reaches too far for this cell.", "The study goes on without counting those runs of the defect, so none of the numbers below is settled. As the Fermi level rises through the gap, the defect's charge goes from +3 to +1, then 0. (+3/+1) lies 0.17 eV above the valence-band top and 3.71 eV below the conduction-band bottom. It takes more than one electron at once, but there the charge +2 lies 0.05 eV higher, so near that a negative U isn't shown. (+1/0) lies 0.44 eV above the valence-band top and 3.44 eV below the conduction-band bottom: its hole traps itself on a single O (one with 1 Pb, 1 Si and 1 Zr neighbours). That comes from the closed shell's own orbital, counted from the band edge, which avoids the self-interaction that spreads such a carrier. This level moves with that edge, so HSE06's shift is no part of its depth. This study doesn't try the perfect crystal, which may trap a hole as deeply by itself.", "At a charge of 0, it has 6 O at 1.80 to 1.90 Å, where Ti had 6 O at 1.89 to 2.09 Å. At a charge of +3, with one unpaired electron and 69% of the atoms' spin on three O, it has 6 O at 1.68 to 1.85 Å, where Ti had 6 O at 1.89 to 2.09 Å, and lies 0.5 Å off the site, and one O atom has moved 0.8 Å towards the defect's site, and two O have formed a bond of 1.45 Å. At a charge of +1 the defect has the trapped hole. 66% of its orbital is on one O, with 18% in all on two more O nearby. The first O's bond to Si, of 1.81 Å, shortens by 0.04 Å, its bond to Zr, of 2.30 Å, lengthens by 0.28 Å, and its bond to Pb, of 2.47 Å, lengthens by 0.45 Å. The O moves 0.31 Å relative to those neighbours.", "Formation energy, not settled: 1.38 eV with the Fermi level in mid-gap (0.59 eV at the valence-band top and 1.38 eV at the conduction-band bottom), under the conditions of growth that favour the defect most, with chemical potentials, counted from the elements at 0 K, of −4.39 eV for Si and −5.26 eV for Ti, in equilibrium with solid PbO from the Materials Project, solid Pb₂SiO₄ from the Materials Project and solid PbTiO₃ from the Materials Project. These energies put the crystal 31 meV per atom above its competing phases of other formulas, so it is taken as level with them, which narrows the chemical potentials' range or fixes them.", "At a charge of +1 the defect can capture an electron from the conduction-band bottom, which frees 3.44 eV. Its luminescence isn't settled, since its levels aren't, so these numbers are only for information. The atoms then move, by 7.3 amu^½ Å in mass-weighted distance, and give 1.06 eV to phonons, so the emission peaks at 2.37 eV. Of that relaxation, 0.31 eV is the correction for the cell's size, mostly for the ions' polarisation beyond it. The motion and its forces are only those within the cell. By the forces that set off that motion, the phonons' mean energy is 48 meV, and so the Huang–Rhys factor is 22. That makes the band 0.53 eV wide at half its height in the cold, and 0.62 eV at 300 K. The two states' parabolas cross 1.3 eV up, which is the classical barrier to capture without light. Any error in HSE06's gap passes into these energies.", "At a charge of +4 at least one starting structure didn't settle, or moved atoms too far out for this cell, and is left out. That near the valence-band top, and at so high a charge, (+3/+1) may not lie in the gap at all, given the error of the correction for the cell's size.", "These further numbers aren't settled. A state at a charge of +4 isn't counted, since a rearrangement reached the far half of the cell. If it is counted, then by r²SCAN's own states, at +4, +3, +2, +1 and 0, without the trapped one, (+4/0) lies 0.42 eV above the valence-band top.", "The chemical potentials rest on energies at 0 K in r²SCAN, by our DFT code, of the elements, the host and any competing phases, each relaxed within its symmetry and searched for lower magnetic states in small cells. Those phases were picked from lists of known and predicted crystals by earlier calculations and learned potentials' estimates, so one may have been missed. Unmeasured cells that seem to be only the host with a little of the guest weren't counted.", "The formation energy depends only on the difference between the two chemical potentials, and other pairs may give the same."], "on HSE06": ["The defect's levels aren't settled, since at a charge of +4 a rearrangement reached the far half of the cell. Started from the same rearrangement, the perfect supercell gains nothing that matters in PBEsol, so the rearrangement is the defect's own, and reaches too far for this cell. The study goes on without counting those runs of the defect, so none of the numbers below is settled.", "Our DFT code then relaxed the perfect cell and nine of the defect's structures in HSE06, on the same lattice. The perfect cell's atoms moved by up to 0.04 Å, which gained 0.07 eV, and the defect's structures were given the same moves beforehand. The valence-band top and the gap of 3.92 eV are HSE06's by our DFT code for the crystal's own cell, whose atoms were relaxed likewise, but on a k-mesh and with its symmetry kept. That widened the gap by 0.04 eV.", "At each structure's end our DFT code searched for a lower electronic state, with the net spin free. The atoms were held in that search, so it can miss a state that is lower only once they have moved. At a charge of +4 the state that counts is that search's, with opposed moments and no net spin, and lies 0.97 eV below the state with no net spin from which the search began, which is part of its gain on relaxing.", "At a charge of +4 the defect was also relaxed from the structure and spin that it has in DD-RSH-CAM, which gave no clearly lower state that it holds tightly. At a charge of +3 the defect was also relaxed from the structure and spin that it has in DD-RSH-CAM, which gave no clearly lower state that it holds tightly.", "As the Fermi level rises through the gap, the defect's charge goes from +4 to +3, then 0. (+4/+3) lies 0.14 eV above the valence-band top and 3.78 eV below the conduction-band bottom. (+3/0) lies 0.50 eV above the valence-band top and 3.42 eV below the conduction-band bottom. It takes more than one electron at once (negative U), and there the charge +2 lies 0.08 eV higher and +1 lies 0.28 eV higher.", "Counting from the valence-band top, the study from r²SCAN's energies, in HSE06's gap of 3.88 eV on r²SCAN's structure, has (+3/+1) at 0.17 eV; (+1/0) at 0.44 eV. That study's energy at a charge of +1 isn't plain r²SCAN's, whose self-interaction tends to spread a carrier. The trapped hole's energy is taken from its orbital, as calculated in the same structure without that carrier.", "At a charge of 0, it has 6 O at 1.79 to 1.93 Å, where Ti had 6 O at 1.87 to 2.11 Å. At a charge of +3, with one unpaired electron and 85% of the atoms' spin on two O, it has 5 O at 1.64 to 1.85 Å, where Ti had 6 O at 1.87 to 2.11 Å (of which 1 O is now 2.45 Å away), and lies 0.7 Å off the site, and one O atom has moved 1.7 Å off its site, and two O have formed a bond of 1.30 Å. At a charge of +4, it has 5 O at 1.64 to 1.84 Å, where Ti had 6 O at 1.87 to 2.11 Å (of which 1 O is now 2.45 Å away), and lies 0.7 Å off the site, and one O atom has moved 1.7 Å off its site, and two O have formed a bond of 1.31 Å.", "The defect's own relaxation in HSE06 gained 1.04 eV at +4, 0.65 eV at +3, 0.06 eV at +2, 0.05 eV at +1 and 0.02 eV at 0. With self-interaction taken out, the study in r²SCAN traps a hole 0.44 eV from the valence-band top, at a charge of +1. Methods can differ by half an eV or more on such a carrier, even on one structure.", "At a charge of +3 the defect can capture an electron from the conduction-band bottom, which frees 3.34 eV. Its luminescence isn't settled, since its levels aren't, so these numbers are only for information. The atoms then move, by 9.9 amu^½ Å in mass-weighted distance, and give 1.42 eV to phonons, so the emission peaks at 1.93 eV. Of that relaxation, 0.39 eV is the correction for the cell's size, mostly for the ions' polarisation beyond it. The motion and its forces are only those within the cell. By the forces that set off that motion, the phonons' mean energy is 104 meV, and so the Huang–Rhys factor is 14. That makes the band 0.90 eV wide at half its height in the cold, and 0.92 eV at 300 K. The two states' parabolas cross 0.65 eV up, which is the classical barrier to capture without light. Any error in HSE06's gap passes into these energies. This capture is at the level (+3/+2), 0.57 eV above the valence-band top and 3.34 eV below the conduction-band bottom. That isn't among the levels above, since the state at a charge of +2 misses being stable by 0.08 eV where it comes nearest. In that state, it has 6 O at 1.71 to 1.89 Å, where Ti had 6 O at 1.87 to 2.11 Å, and lies 0.4 Å off the site, and two O have formed a bond of 1.51 Å.", "At a charge of +4 at least one starting structure didn't settle, or moved atoms too far out for this cell, and is left out. That near the valence-band top, and at so high a charge, (+4/+3) may not lie in the gap at all, given the error of the correction for the cell's size.", "These further numbers aren't settled. Another state at a charge of +4 isn't counted, since a rearrangement reached the far half of the cell before the hybrid's own relaxation. If it is counted, then by HSE06's own states, at +4, +3, +2, +1 and 0, (+4/0) lies 0.50 eV above the valence-band top.", "This Si has no valence electron left to give once the defect's charge is 0, so at +4 the further holes are on the host's atoms."], "on DD-RSH-CAM": ["The defect's levels aren't settled, since at a charge of +4 a rearrangement reached the far half of the cell. Started from the same rearrangement, the perfect supercell gains nothing that matters in PBEsol, so the rearrangement is the defect's own, and reaches too far for this cell. The study goes on without counting those runs of the defect, so none of the numbers below is settled.", "Our DFT code then relaxed the perfect cell and nine of the defect's structures in DD-RSH-CAM, on the same lattice. The perfect cell's atoms moved by up to 0.06 Å, which gained 0.17 eV, and the defect's structures were given the same moves beforehand. The valence-band top and the gap of 4.42 eV are DD-RSH-CAM's by our DFT code for the crystal's own cell, whose atoms were relaxed likewise, but on a k-mesh and with its symmetry kept. That widened the gap by 0.05 eV. DD-RSH-CAM's share of exact exchange falls from 100% at short range to 16% at long range, which is the inverse of the crystal's electronic permittivity, and is half way between at 0.3 Å. Where a band edge is made of d levels whose shell isn't full, DD-RSH-CAM's gap can be far too wide: by 1 to 3 eV in the monoxides from MnO to NiO (Liu et al., 2020, J. Phys.: Condens. Matter 32, 015502). In our tests it is 0.7 eV too wide in TiO₂, whose shell is empty, and in LiCoO₂, whose cobalt has no moment, it is 6.5 eV where HSE06 gives 4.2.", "At each structure's end our DFT code searched for a lower electronic state, with the net spin free. The atoms were held in that search, so it can miss a state that is lower only once they have moved. For the states that count it found none more than 0.03 eV lower.", "At a charge of +4 the defect was also relaxed from the structure and spin that it has in HSE06, which gave the state that counts, whose gain on relaxing is from there. At a charge of +3 the defect was also relaxed from the structure and spin that it has in HSE06, which gave the state that counts, whose gain on relaxing is from there.", "As the Fermi level rises through the gap, the defect's charge goes from +4 to +3, then 0. (+4/+3) lies 0.45 eV above the valence-band top and 3.97 eV below the conduction-band bottom. (+3/0) lies 0.92 eV above the valence-band top and 3.49 eV below the conduction-band bottom. It takes more than one electron at once (negative U), and there the charge +2 lies 0.10 eV higher and +1 lies 0.12 eV higher.", "Counting from the valence-band top, the study from r²SCAN's energies, in HSE06's gap of 3.9 eV, has (+3/+1) at 0.17 eV; (+1/0) at 0.44 eV. That puts (+3/+1) 3.71 eV and (+1/0) 3.44 eV below HSE06's conduction-band bottom. That study's energy at a charge of +1 isn't plain r²SCAN's, whose self-interaction tends to spread a carrier. The trapped hole's energy is taken from its orbital, as calculated in the same structure without that carrier.", "At a charge of 0, it has 6 O at 1.78 to 1.94 Å, where Ti had 6 O at 1.86 to 2.11 Å. At a charge of +3, with one unpaired electron and 88% of the atoms' spin on two O, it has 5 O at 1.63 to 1.83 Å, where Ti had 6 O at 1.86 to 2.11 Å (of which 1 O is now 2.47 Å away), and lies 0.7 Å off the site, and one O atom has moved 1.8 Å off its site, and two O have formed a bond of 1.29 Å. At a charge of +4, it has 5 O at 1.62 to 1.82 Å, where Ti had 6 O at 1.86 to 2.11 Å (of which 1 O is now 2.45 Å away), and lies 0.7 Å off the site, and one O atom has moved 1.8 Å off its site, and two O have formed a bond of 1.29 Å.", "The defect's own relaxation in DD-RSH-CAM gained 0.07 eV at +4, 0.05 eV at +3, 0.14 eV at +2, 0.12 eV at +1 and 0.04 eV at 0. With self-interaction taken out, the study in r²SCAN traps a hole 0.44 eV from the valence-band top, at a charge of +1. Methods can differ by half an eV or more on such a carrier, even on one structure.", "At a charge of +3 the defect can capture an electron from the conduction-band bottom, which frees 3.40 eV. Its luminescence isn't settled, since its levels aren't, so these numbers are only for information. The atoms then move, by 10.4 amu^½ Å in mass-weighted distance, and give 1.49 eV to phonons, so the emission peaks at 1.91 eV. Of that relaxation, 0.44 eV is the correction for the cell's size, mostly for the ions' polarisation beyond it. The motion and its forces are only those within the cell. By the forces that set off that motion, the phonons' mean energy is 111 meV, and so the Huang–Rhys factor is 13. That makes the band 0.96 eV wide at half its height in the cold, and 0.97 eV at 300 K. The two states' parabolas cross 0.61 eV up, which is the classical barrier to capture without light. Any error in DD-RSH-CAM's gap passes into these energies. This capture is at the level (+3/+2), 1.02 eV above the valence-band top and 3.40 eV below the conduction-band bottom. That isn't among the levels above, since the state at a charge of +2 misses being stable by 0.10 eV where it comes nearest. In that state, it has 6 O at 1.70 to 1.91 Å, where Ti had 6 O at 1.86 to 2.11 Å, and lies 0.4 Å off the site, and two O have formed a bond of 1.50 Å.", "At a charge of +4 at least one starting structure didn't settle, or moved atoms too far out for this cell, and is left out.", "These further numbers aren't settled. Another state at a charge of +4 isn't counted, since a rearrangement reached the far half of the cell before the hybrid's own relaxation. If it is counted, then by DD-RSH-CAM's own states, at +4, +3, +2, +1 and 0, (+4/+3) lies 0.53 eV above the valence-band top.", "This Si has no valence electron left to give once the defect's charge is 0, so at +4 the further holes are on the host's atoms."]}, "run_times": ["HSE06 single point, with a search for lower states, in our DFT code, 2 runs (60 atoms): 89 to 232 s each on 8 vCPUs (AMD EPYC).", "HSE06 relaxation, with a search for lower states, in our DFT code, 11 runs (60 atoms): 218 to 2,377 s each on 8 vCPUs (AMD EPYC, Intel Xeon).", "HSE06 band edges of the host in our DFT code (10 atoms): 26 s on 16 vCPUs (AMD EPYC).", "HSE06 relaxation of the host's own cell in our DFT code (10 atoms): 149 s on 8 vCPUs (Intel Xeon).", "HSE06 band edges of the host in our DFT code (10 atoms): 80 s on 8 vCPUs (Intel Xeon).", "DD-RSH-CAM single point, with a search for lower states, in our DFT code, 2 runs (60 atoms): 149 to 562 s each on 8 vCPUs (AMD EPYC).", "DD-RSH-CAM relaxation, with a search for lower states, in our DFT code, 11 runs (60 atoms): 348 to 5,435 s each on 8 vCPUs (AMD EPYC, Intel Xeon).", "DD-RSH-CAM band edges of the host in our DFT code (10 atoms): 46 s on 16 vCPUs (AMD EPYC).", "DD-RSH-CAM relaxation of the host's own cell in our DFT code (10 atoms): 126 s on 8 vCPUs (AMD EPYC).", "DD-RSH-CAM band edges of the host in our DFT code (10 atoms): 94 s on 8 vCPUs (AMD EPYC)."]}